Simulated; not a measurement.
{"material": "amorphous In₄₉Ga₃₂Mg₁₂Zn₇ oxide", "nominal_atomic_percent": {"Ga": 13.31, "In": 20.37, "Mg": 4.99, "O": 58.42, "Zn": 2.91}, "how_its_cells_were_made": "The learned potential PET-MAD-S 1.6 cooled 6 melts of about 101 atoms (starting temperature 3200 to 3600 K) at 69 to 79 K/ps, with its pressure corrected to DFT's, to 45% of their starting temperature, and then to 300 K in a few ps. VASP, in r²SCAN+rVV10 without spin, then relaxed each glass's atoms and volume at 0 K. Springs kept the hot anions from pairing. So fast a quench leaves more disorder than a real glass has, and the composition may really crystallise or unmix.", "cell": "Number 4 of 6. One cell's values scatter about the glass's.", "atoms_in_the_cell": {"Ga": 14, "In": 20, "Mg": 5, "O": 59, "Zn": 3}, "structure": {"method": "A learned potential's quench, last relaxed in r²SCAN+rVV10 by our DFT code.", "cubic_cell_side_angstrom": 10.79, "positions_angstrom": {"Ga": [[9.74, 8.29, 4.96], [9.5, 8.2, 8.13], [9.43, 5.49, 6.91], [2.93, 1.49, 5.64], [3.62, 6.51, 8.05], [4.1, 9.72, 7.17], [0.84, 10.44, 5.11], [5.53, 10.27, 0.82], [3.31, 3.81, 3.83], [10.08, 4.27, 1.5], [8.37, 5.77, 10.03], [7.64, 3.35, 7.95], [2.24, 3.53, 10.43], [10.39, 3.34, 8.96]], "In": [[9.42, 0.81, 7.44], [0.72, 6.13, 10.0], [10.0, 2.26, 4.04], [6.49, 0.08, 8.72], [6.12, 7.77, 9.68], [5.67, 4.93, 6.31], [6.41, 1.24, 5.45], [5.43, 4.9, 10.56], [4.35, 10.24, 3.64], [3.67, 6.94, 4.97], [2.2, 0.87, 8.67], [0.28, 8.61, 2.16], [10.63, 1.0, 0.26], [2.09, 1.14, 2.17], [8.44, 6.77, 2.22], [7.58, 2.25, 0.18], [6.24, 4.74, 2.72], [8.3, 10.36, 2.88], [2.6, 8.7, 10.74], [6.74, 8.56, 6.0]], "Mg": [[4.5, 2.16, 0.92], [8.68, 9.42, 10.57], [1.52, 8.73, 7.56], [0.54, 5.47, 4.27], [2.56, 5.81, 1.81]], "O": [[8.95, 7.36, 6.54], [3.21, 7.97, 6.86], [10.25, 7.04, 3.64], [4.54, 1.5, 4.67], [7.51, 0.08, 6.74], [2.65, 9.66, 8.93], [4.46, 5.64, 1.51], [8.09, 8.96, 4.52], [8.33, 4.62, 2.31], [1.11, 10.09, 0.84], [0.36, 7.74, 8.74], [2.75, 6.72, 9.62], [10.45, 9.81, 3.72], [2.35, 10.67, 6.58], [5.13, 9.87, 5.55], [1.3, 4.13, 8.91], [5.3, 6.04, 8.69], [3.94, 0.27, 1.68], [9.76, 3.07, 0.02], [3.2, 2.98, 2.2], [0.26, 5.2, 6.15], [6.58, 6.78, 3.1], [6.01, 2.91, 7.04], [10.62, 1.11, 5.68], [1.32, 4.65, 0.75], [7.84, 1.67, 8.92], [4.58, 0.58, 8.03], [0.24, 8.99, 6.12], [6.81, 9.59, 10.37], [4.05, 3.41, 9.98], [4.64, 8.56, 0.45], [5.74, 8.9, 7.92], [8.66, 0.48, 0.83], [2.06, 1.71, 10.71], [2.28, 0.23, 4.07], [6.24, 10.06, 2.53], [1.52, 7.35, 1.13], [9.43, 2.99, 7.4], [2.78, 2.42, 7.37], [3.47, 5.27, 6.67], [6.09, 3.31, 1.22], [6.91, 6.36, 0.34], [9.04, 8.67, 1.56], [7.73, 4.83, 6.72], [2.48, 5.58, 3.79], [2.11, 3.02, 4.97], [8.28, 7.52, 9.33], [9.76, 5.94, 0.56], [9.3, 9.92, 8.71], [10.71, 4.01, 3.21], [0.13, 1.39, 8.93], [5.73, 1.08, 10.63], [9.73, 5.23, 8.78], [3.72, 8.23, 3.36], [0.08, 1.5, 2.29], [5.04, 4.31, 4.36], [5.59, 6.88, 5.75], [7.32, 4.18, 9.62], [8.03, 1.43, 4.01]], "Zn": [[4.52, 2.55, 8.25], [1.81, 4.09, 6.77], [5.09, 7.49, 2.1]]}}, "density": {"method": "The volume that VASP's r²SCAN+rVV10 gave after the learned potential's quench.", "known_error": "It was 4% from the measured density (root mean square) in 45 oxide glasses and dense films.", "g_per_cm3": 5.99}, "thermal_conductivity": {"method": "Calculated by the harmonic theory of Allen and Feldman, in r²SCAN+rVV10 without spin, by our plane-wave PAW DFT code. That relaxed the cell's atoms again at its volume, to 0.003 eV/Å, and found its force constants by perturbation theory, at 500 eV and Γ. They were interpolated to 4×4×4 wavevectors, with the long-ranged forces of the Born charges. A mode's diffusivity sums its couplings to the others by the heat flux, and we gave that sum's delta function a Gaussian's standard deviation of 1.1 meV, which is four spacings of the lower half of the modes. The modes have Bose–Einstein statistics, and the structure is frozen at every temperature. Anharmonicity, the long free paths of sound waves, any electrons' heat and a film's interfaces are left out.", "known_error": "It usually reads low, and it failed its check on films. For about 55 bulk oxide glasses at room temperature, it gave a median 0.8 of the measured value, and 0.65 to 1.1 for eight in ten. About a quarter of those were measured as diffusivities, which we multiplied by our own heat capacities. For 19 oxide and nitride films the median was 0.8 too, but that range was 0.5 to 1.6, and it predicted the changes between one laboratory's films no better than assuming none. In–Zn and In–Ga–Zn oxides read 0.45 to 0.75, and no oxide of Hf or Zr could be checked. Other temperatures are nearly unchecked, and the cold values can be much lower still, as Si₃N₄'s was at 100 K.", "at_300_k_w_per_m_k": 0.807, "along_x_y_and_z_at_300_k_w_per_m_k": [0.82, 0.843, 0.757], "by_temperature_w_per_m_k": {"100 K": 0.441, "150 K": 0.587, "200 K": 0.688, "250 K": 0.758, "300 K": 0.807, "400 K": 0.866, "500 K": 0.898, "600 K": 0.916}}, "dielectric_response": {"method": "Perturbation theory in r²SCAN+rVV10 by our DFT code, on a shifted 2×2×2 mesh, with the ions' part from the harmonic modes at Γ. One soft mode can dominate that part in a cell.", "known_error": "These weren't themselves checked against measurements. In 356 oxide cells both constants were a median 2% above those of a method in VASP, whose static constant erred by about 25% against measured oxides. That one was 1.6 to 1.8 times too high for five of nine films with much La or Zr, and only 0.4 to 0.6 of the four highest measured constants, those of Nb₂O₅, SrTa₂O₆, LaLuO₃ and a bismuth borate.", "electronic_dielectric_constant": 4.06, "static_dielectric_constant": 13.4, "mean_born_charges_e": {"Ga": 2.92, "In": 3.22, "Mg": 2.06, "O": -2.07, "Zn": 2.18}}, "run_times": ["r²SCAN+rVV10 relaxation, perturbation theory with a field and Allen–Feldman sums in our DFT code (101 atoms): 799 s on 16 vCPUs (AMD EPYC)."]}